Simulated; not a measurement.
{"formula": "C13H15NO6", "space_group": "P-1", "property": "band gap", "method": {"name": "HSE06, without phonons or spin–orbit coupling, but for the values that name the coupling", "program": "dft", "known_error": ""}, "notes": ["HSE06's band edges were sought on its k-mesh, at points where the ground state's bands lie at or near their edges, and where its own levels pointed to a narrower gap. So a place that symmetry doesn't fix is usually taken from those bands, and is only rough.", "Coordinates of k are in the reciprocal axes of the conventional cell."], "values": {"band_gap_eV": 3.7, "gap_type": "indirect", "valence_top_at": "zone-boundary point k = (0.5, 0, 0.5)", "conduction_bottom_at": "zone-boundary point k = (0, 0, 0.5)", "least_direct_gap_eV": 3.87, "least_direct_gap_at": "near k = (0.34, −0.43, 0.01)", "band_gap_with_spin_orbit_eV": 3.7}, "structure": {"cell": {"a": 5.433, "b": 11.339, "c": 11.871, "alpha": 63.13, "beta": 77.48, "gamma": 85.05}, "sites": [["C", "2i", 0.0262, 0.3442, 0.4764], ["C", "2i", 0.1274, 0.3436, 0.3507], ["C", "2i", 0.2223, 0.6522, 0.4833], ["C", "2i", 0.2174, 0.0665, 0.2741], ["C", "2i", 0.2486, 0.1858, 0.0342], ["C", "2i", 0.2822, 0.3283, 0.0119], ["C", "2i", 0.3312, 0.6511, 0.3589], ["C", "2i", 0.3192, 0.9855, 0.3812], ["C", "2i", 0.3224, 0.056, 0.7553], ["C", "2i", 0.3468, 0.0887, 0.1509], ["C", "2i", 0.4235, 0.9736, 0.8627], ["C", "2i", 0.4448, 0.6448, 0.9921], ["C", "2i", 0.4502, 0.0752, 0.6333], ["H", "2i", 0.0176, 0.4074, 0.8939], ["H", "2i", 0.0384, 0.1147, 0.285], ["H", "2i", 0.0472, 0.169, 0.0456], ["H", "2i", 0.1583, 0.341, 0.5345], ["H", "2i", 0.1446, 0.1051, 0.7663], ["H", "2i", 0.1596, 0.3451, 0.089], ["H", "2i", 0.2346, 0.5172, 0.8701], ["H", "2i", 0.2196, 0.9688, 0.477], ["H", "2i", 0.2489, 0.6704, 0.2031], ["H", "2i", 0.3127, 0.4075, 0.8105], ["H", "2i", 0.3524, 0.6453, 0.5434], ["H", "2i", 0.3231, 0.9563, 0.9587], ["H", "2i", 0.349, 0.1761, 0.9483], ["H", "2i", 0.373, 0.138, 0.5489], ["H", "2i", 0.4404, 0.3327, 0.2428], ["O", "2i", -0.0035, 0.3508, 0.2763], ["O", "2i", 0.1738, 0.6885, 0.2788], ["O", "2i", 0.2874, 0.6257, 0.0943], ["O", "2i", 0.3759, 0.332, 0.3292], ["O", "2i", 0.3885, 0.6447, 0.8955], ["O", "2i", 0.4515, 0.3832, 0.666], ["N", "2i", 0.2091, 0.421, 0.8882]], "relaxed_in": "r²SCAN+rVV10", "starting_structure": "a measured one from the Crystallography Open Database"}, "ground_state": {"method": "r²SCAN+rVV10", "program": "dft", "energy_above_hull_meV_per_atom": 164, "band_gap_eV": 2.88, "magnetic_order": "none"}, "notes_on_the_results": {"notes": ["Spin–orbit coupling doesn't change the gap in r²SCAN on this structure, and so is taken not to change HSE06's.", "The remaining notes are on the crystal's structure and ground state.", "Its volume ends 6% smaller than in the measured structure from which it began. The calculation leaves out thermal and zero-point expansion."]}, "run_times": {"this_property": ["HSE06 single point with band energies (70 atoms, 20 k-points, bands at 7 k-points): 69 s on 32 vCPUs (Intel Xeon).", "r²SCAN single point, 2 runs (70 atoms): 11 s (16 k-points) and 18 s (72 k-points) on 16 vCPUs.", "r²SCAN single point with band energies, 3 runs (70 atoms, 16 k-points): from 8 s (bands at 15 k-points) to 81 s (bands at 82 k-points) on 16 vCPUs (AMD EPYC), summing to 1.7 min.", "r²SCAN+SOC single point with band energies (70 atoms, 16 k-points, with a search for the band edges over many further k-points): 19 s on 16 vCPUs (AMD EPYC).", "Together these used 77 vCPU-minutes.", "Of these, the runs added for a study of the band edges with spin–orbit coupling (methods run: r²SCAN, r²SCAN+SOC) used 40 vCPU-minutes.", "A calculation may also rest on runs that weren't added for it."]}}